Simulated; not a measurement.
{"material": "TiSb on 4H-SiC(000-1)", "family": "contacts to silicon carbide", "design": {"semiconductor": "4H-SiC", "face": "(000-1)", "contact": "TiSb"}, "name": "TiSb on 4H-SiC(000-1)", "semiconductor": "4H-SiC", "semiconductor_face": "(000-1)", "contact": "TiSb", "contact_structure": "relaxed from COD 1531830", "contact_space_group": "P6_3/mmc", "spin": "none, so any magnetic order is left out", "terminating_element": null, "segregated_element": null, "method": "Periodic cells of alternating semiconductor and contact, each with two interfaces and its own orientation of the contact, which takes the strain. The learned potential PET-MAD chose each cell's endings and arrangement. Our DFT code then relaxed all but the semiconductor's middle in r²SCAN (PAW, 480 eV). A barrier joins r²SCAN's Fermi level to the bulk's HSE06 band edges through the electrostatic potential in that middle, with spin–orbit coupling in the valence edge. It is the named face's, and the interface energy is the mean of that face's and the opposite one's. The interface energy is against the bulk semiconductor and the strained contact, whose strain energy is the learned potential's, at the chemical potentials given, which are in the middle of any range that is left free, and against the pure element for any added atoms. That with no reservoir has each cell at the potentials that favour it least, of those that the two crystals allow. A relaxation has settled once its forces are under 0.12 eV/Å and the next step promises under 0.03 eV, or once they are under 0.35 eV/Å and two steps have gained under 0.03 eV.", "check_against_measurements": {"summary": "This method failed its comparison with measurements on such contacts. Against 8 published barriers of cleanly laid or reacted contacts on bare 6H-SiC, it was 0.39 eV off (root mean square), and 0.18 eV too high on average. Seven more, on oxygen-covered 3C-SiC, were 0.71 eV too low. Over all 15, the difference between two contacts was 0.51 eV off, which is worse than the 0.41 eV of predicting none, and had the right sign in only 12 of 23 pairs that differ by 0.2 eV or more. Most compounds, and interface energies, are unchecked. The calculated gaps are 0.11 to 0.14 eV under the measured ones in Hara's thesis (Kyoto University). So these values are this method's, and aren't known to be a real contact's.", "properties": {}}, "notes": ["with one cell, the barrier is that of the arrangement found, and another search could give a different one", "on this polar face the barrier is rough, as the potential's slope in the semiconductor's middle is followed in a straight line to the face", "every interface is clean and at 0 K; the search lets the outer 3 to 4 Å of each crystal mix, which for a reactive metal can take up most or all of the contact, as that may be only 11 Å thick", "the search is short and can miss the lowest arrangement, and the barriers have no image lowering or band bending", "the k-mesh is shifted to leave out the zone's centre, so states at a band's very edge aren't sampled; a negative barrier means that the Fermi level lies in the band, and its size is rough", "VASP supplied the band edges' small steps from the k-mesh to the true extrema, and the spin–orbit shift", "the search could add or remove outer atoms, so the element that meets the contact needn't be the one that usually ends this face"], "electron_barrier_eV": 1.19, "hole_barrier_eV": 1.95, "hse06_band_gap_eV": 3.14, "interface_energy_J_per_m2": 1.39, "interface_energy_with_no_reservoir_J_per_m2": 1.95, "values_are": "means over the cells", "cells_without_a_result": 0, "barrier_standard_error_eV": 0.27, "barrier_standard_error_is": "from the 0.27 eV by which such a contact's cells usually scatter", "chemical_potentials_against_the_elements_eV": {"Si": -0.36, "C": -0.36, "Ti": -0.58, "Sb": -0.58}, "cells": [{"contact_face": "(0001)", "contact_strains_percent": [0.3, 0.3], "area_angstrom2": 57.4, "formula": "C63Sb20Si63Ti27", "electron_barrier_eV": 1.19, "hole_barrier_eV": 1.95, "interface_energy_J_per_m2": 1.39, "rough_electron_barrier_at_the_opposite_face_eV": 0.87, "k_mesh": [4, 4, 1], "largest_force_eV_per_angstrom": 0.098, "relaxation_settled": true, "thickest_mixed_layer_angstrom": 0.0, "contact_atoms": 47, "contact_atoms_over_3.6_angstrom_from_the_semiconductors": 31, "structure_from_the_learned_potential": {"lattice_angstrom": [[6.152, 5.327, 0.0], [-7.689, 2.664, 0.0], [2.299, -1.3, 39.845]], "species": ["Ti", "Ti", "Ti", "Ti", "Sb", "Sb", "Sb", "Sb", "Ti", "Ti", "Ti", "Ti", "Ti", "Ti", "Si", "Si", "Si", "Si", "Si", "Si", "Si", "C", "C", "C", "C", "C", "C", "C", "Si", "Si", "Si", "Si", "Si", "Si", "Si", "C", "C", "C", "C", "C", "C", "C", "Si", "Si", "Si", "Si", "Si", "Si", "Si", "C", "C", "C", "C", "C", "C", "C", "Si", "Si", "Si", "Si", "Si", "Si", "Si", "C", "C", "C", "C", "C", "C", "C", "Si", "Si", "Si", "Si", "Si", "Si", "Si", "C", "C", "C", "C", "C", "C", "C", "Si", "Si", "Si", "Si", "Si", "Si", "Si", "C", "C", "C", "C", "C", "C", "C", "Si", "Si", "Si", "Si", "Si", "Si", "Si", "C", "C", "C", "C", "C", "C", "C", "Si", "Si", "Si", "Si", "Si", "Si", "Si", "C", "C", "C", "C", "C", "C", "C", "Si", "Si", "Si", "Si", "Si", "Si", "Si", "C", "C", "C", "C", "C", "C", "C", "Ti", "Ti", "Ti", "Ti", "Ti", "Sb", "Sb", "Sb", "Sb", "Ti", "Ti", "Ti", "Ti", "Sb", "Sb", "Sb", "Sb", "Ti", "Ti", "Ti", "Ti", "Sb", "Sb", "Sb", "Sb", "Ti", "Ti", "Ti", "Ti", "Sb", "Sb", "Sb", "Sb"], "cartesian_positions_angstrom": [[-0.086, 5.336, -15.57], [0.332, 1.286, -15.44], [-2.698, 2.369, -15.418], [4.076, 4.456, -15.425], [-5.369, 2.336, -14.346], [-2.441, 4.865, -14.294], [1.632, 3.551, -14.347], [-1.513, 0.911, -13.246], [-1.436, 6.406, -12.308], [1.64, 6.057, -12.324], [-0.194, 3.543, -12.326], [-6.257, 3.712, -12.254], [3.278, 3.571, -12.263], [-3.162, 3.374, -12.245], [0.001, 5.329, -10.371], [1.54, 2.709, -10.367], [-4.652, 2.643, -10.36], [-3.042, 5.309, -10.363], [-0.028, 0.041, -10.353], [3.123, 5.337, -10.364], [-1.551, 2.623, -10.357], [1.542, 6.195, -9.774], [-1.522, 6.231, -9.776], [-6.163, 3.582, -9.77], [-0.019, 3.561, -9.774], [-3.093, 3.529, -9.773], [3.104, 3.554, -9.773], [-1.539, 0.891, -9.705], [-6.154, 3.564, -7.871], [-3.081, 3.547, -7.872], [1.542, 6.211, -7.871], [-1.533, 6.224, -7.872], [3.086, 3.553, -7.873], [-0.006, 3.554, -7.871], [-1.538, 0.89, -7.838], [0.004, 7.109, -7.267], [-1.542, 4.444, -7.268], [1.539, 4.437, -7.267], [-4.613, 4.442, -7.262], [0.002, 1.784, -7.249], [4.618, 4.437, -7.25], [-3.082, 1.777, -7.25], [0.002, 1.78, -5.346], [1.539, 4.44, -5.354], [-4.614, 4.442, -5.353], [4.615, 4.439, -5.347], [-3.079, 1.778, -5.347], [-1.539, 4.442, -5.354], [0.001, 7.107, -5.354], [-6.15, 3.554, -4.726], [3.076, 3.552, -4.726], [-3.076, 3.554, -4.726], [-1.536, 6.216, -4.727], [-1.538, 0.89, -4.726], [0.0, 3.556, -4.727], [1.536, 6.216, -4.727], [-6.152, 3.552, -2.832], [3.076, 3.552, -2.832], [-3.076, 3.552, -2.832], [-1.538, 6.215, -2.832], [-1.538, 0.888, -2.832], [0.0, 3.552, -2.832], [1.538, 6.215, -2.832], [-4.614, 2.664, -2.209], [-3.076, 5.327, -2.209], [-1.538, 2.664, -2.209], [0.0, 5.327, -2.209], [0.0, 0.0, -2.209], [1.538, 2.664, -2.209], [3.076, 5.327, -2.209], [-4.614, 2.664, -0.315], [-3.076, 5.327, -0.315], [-1.538, 2.664, -0.315], [0.0, 5.327, -0.315], [0.0, 0.0, -0.315], [1.538, 2.664, -0.315], [3.076, 5.327, -0.315], [-6.152, 3.552, 0.315], [3.076, 3.552, 0.315], [-3.076, 3.552, 0.315], [-1.538, 6.215, 0.315], [-1.538, 0.888, 0.315], [0.0, 3.552, 0.315], [1.538, 6.215, 0.315], [-6.152, 3.552, 2.203], [3.076, 3.552, 2.203], [-3.076, 3.552, 2.203], [-1.538, 6.215, 2.203], [-1.538, 0.888, 2.203], [0.0, 3.552, 2.203], [1.538, 6.215, 2.203], [0.0, 1.776, 2.826], [1.538, 4.44, 2.826], [-4.614, 4.44, 2.826], [4.614, 4.44, 2.826], [-3.076, 1.776, 2.826], [-1.538, 4.44, 2.826], [0.0, 7.103, 2.826], [0.0, 1.779, 4.718], [1.535, 4.437, 4.718], [-4.613, 4.44, 4.719], [4.614, 4.439, 4.721], [-3.075, 1.773, 4.719], [-1.535, 4.438, 4.718], [-0.002, 7.102, 4.718], [-6.153, 3.554, 5.35], [3.073, 3.553, 5.356], [-3.072, 3.549, 5.35], [-1.539, 6.21, 5.356], [-1.534, 0.889, 5.356], [-0.001, 3.551, 5.365], [1.534, 6.211, 5.35], [1.531, 6.207, 7.228], [-3.07, 3.546, 7.229], [-6.154, 3.555, 7.228], [-1.525, 0.887, 7.238], [3.068, 3.56, 7.238], [-1.543, 6.199, 7.238], [-0.0, 3.55, 7.255], [-4.615, 2.66, 7.827], [3.081, 5.348, 7.851], [-1.522, 7.97, 7.851], [-3.098, 5.319, 7.853], [-0.005, 5.32, 7.886], [-1.533, 2.66, 7.885], [1.536, 2.666, 7.883], [-4.613, 2.656, 9.681], [-1.467, 7.915, 9.743], [3.108, 5.424, 9.744], [-3.173, 5.303, 9.744], [-1.549, 2.623, 9.791], [-0.022, 5.356, 9.794], [1.58, 2.663, 9.789], [-1.426, 0.847, 10.396], [-1.62, 6.139, 10.412], [3.061, 3.663, 10.396], [-3.101, 3.515, 10.438], [1.52, 6.246, 10.437], [-6.116, 3.545, 10.43], [0.002, 3.55, 10.482], [0.026, 1.657, 11.903], [-1.686, 4.466, 11.898], [1.657, 4.499, 11.893], [4.648, 4.448, 11.926], [-4.676, 2.677, 12.109], [-0.756, 7.458, 13.577], [3.23, 6.387, 13.376], [-4.067, 4.99, 13.4], [0.007, 3.604, 13.953], [-4.455, 2.744, 15.041], [2.568, 4.242, 15.073], [-0.842, 1.181, 15.128], [-1.876, 5.402, 15.082], [-2.297, 3.134, 16.751], [1.564, 1.878, 16.477], [0.716, 5.835, 16.464], [4.596, 4.489, 16.865], [-4.825, 2.688, 18.144], [-0.539, 1.431, 18.183], [-1.345, 5.406, 18.184], [2.09, 4.041, 18.148], [3.088, 6.295, 19.525], [-0.755, 7.602, 19.905], [0.009, 3.612, 19.834], [-3.841, 4.946, 19.532], [-4.351, 2.779, 21.23], [-1.002, 1.454, 21.252], [-1.729, 5.236, 21.255], [2.457, 4.094, 21.213], [-2.304, 3.164, 23.041], [1.52, 1.81, 22.586], [0.752, 5.861, 22.591], [4.629, 4.497, 22.776]]}, "structure_relaxed_in_r2scan": {"lattice_angstrom": [[6.152, 5.327, 0.0], [-7.689, 2.664, 0.0], [2.298, -1.318, 39.939]], "species": ["Ti", "Ti", "Ti", "Ti", "Sb", "Sb", "Sb", "Sb", "Ti", "Ti", "Ti", "Ti", "Ti", "Ti", "Si", "Si", "Si", "Si", "Si", "Si", "Si", "C", "C", "C", "C", "C", "C", "C", "Si", "Si", "Si", "Si", "Si", "Si", "Si", "C", "C", "C", "C", "C", "C", "C", "Si", "Si", "Si", "Si", "Si", "Si", "Si", "C", "C", "C", "C", "C", "C", "C", "Si", "Si", "Si", "Si", "Si", "Si", "Si", "C", "C", "C", "C", "C", "C", "C", "Si", "Si", "Si", "Si", "Si", "Si", "Si", "C", "C", "C", "C", "C", "C", "C", "Si", "Si", "Si", "Si", "Si", "Si", "Si", "C", "C", "C", "C", "C", "C", "C", "Si", "Si", "Si", "Si", "Si", "Si", "Si", "C", "C", "C", "C", "C", "C", "C", "Si", "Si", "Si", "Si", "Si", "Si", "Si", "C", "C", "C", "C", "C", "C", "C", "Si", "Si", "Si", "Si", "Si", "Si", "Si", "C", "C", "C", "C", "C", "C", "C", "Ti", "Ti", "Ti", "Ti", "Ti", "Sb", "Sb", "Sb", "Sb", "Ti", "Ti", "Ti", "Ti", "Sb", "Sb", "Sb", "Sb", "Ti", "Ti", "Ti", "Ti", "Sb", "Sb", "Sb", "Sb", "Ti", "Ti", "Ti", "Ti", "Sb", "Sb", "Sb", "Sb"], "cartesian_positions_angstrom": [[-0.005, 5.344, -15.499], [0.296, 1.25, -15.384], [-2.727, 2.307, -15.39], [4.038, 4.477, -15.391], [-5.318, 2.363, -14.314], [-2.446, 4.86, -14.314], [1.643, 3.468, -14.318], [-1.52, 0.897, -13.211], [-1.465, 6.367, -12.263], [1.633, 6.059, -12.275], [-0.16, 3.538, -12.264], [-6.277, 3.704, -12.218], [3.263, 3.58, -12.206], [-3.147, 3.368, -12.21], [0.002, 5.324, -10.382], [1.547, 2.716, -10.382], [-4.666, 2.641, -10.386], [-3.029, 5.293, -10.384], [-0.044, 0.035, -10.344], [3.129, 5.346, -10.343], [-1.547, 2.608, -10.344], [1.543, 6.193, -9.761], [-1.52, 6.229, -9.761], [-6.172, 3.581, -9.763], [-0.019, 3.555, -9.761], [-3.094, 3.517, -9.765], [3.116, 3.552, -9.763], [-1.538, 0.888, -9.672], [-6.158, 3.562, -7.873], [-3.084, 3.54, -7.874], [1.54, 6.209, -7.87], [-1.535, 6.219, -7.871], [3.089, 3.55, -7.873], [-0.006, 3.55, -7.87], [-1.538, 0.887, -7.821], [0.002, 7.107, -7.259], [-1.544, 4.439, -7.259], [1.539, 4.434, -7.26], [-4.614, 4.439, -7.254], [0.002, 1.781, -7.234], [4.619, 4.433, -7.235], [-3.084, 1.773, -7.236], [0.003, 1.779, -5.343], [1.539, 4.437, -5.355], [-4.614, 4.44, -5.353], [4.616, 4.436, -5.344], [-3.081, 1.776, -5.345], [-1.54, 4.439, -5.354], [0.0, 7.104, -5.354], [-6.151, 3.55, -4.723], [3.075, 3.551, -4.723], [-3.077, 3.552, -4.723], [-1.536, 6.214, -4.724], [-1.539, 0.889, -4.722], [-0.001, 3.555, -4.724], [1.535, 6.212, -4.724], [-6.152, 3.552, -2.832], [3.076, 3.552, -2.832], [-3.076, 3.552, -2.832], [-1.538, 6.215, -2.832], [-1.538, 0.888, -2.832], [0.0, 3.552, -2.832], [1.538, 6.215, -2.832], [-4.614, 2.664, -2.209], [-3.076, 5.327, -2.209], [-1.538, 2.664, -2.209], [0.0, 5.327, -2.209], [0.0, 0.0, -2.209], [1.538, 2.664, -2.209], [3.076, 5.327, -2.209], [-4.614, 2.664, -0.315], [-3.076, 5.327, -0.315], [-1.538, 2.664, -0.315], [0.0, 5.327, -0.315], [0.0, 0.0, -0.315], [1.538, 2.664, -0.315], [3.076, 5.327, -0.315], [-6.152, 3.552, 0.315], [3.076, 3.552, 0.315], [-3.076, 3.552, 0.315], [-1.538, 6.215, 0.315], [-1.538, 0.888, 0.315], [0.0, 3.552, 0.315], [1.538, 6.215, 0.315], [-6.152, 3.552, 2.203], [3.076, 3.552, 2.203], [-3.076, 3.552, 2.203], [-1.538, 6.215, 2.203], [-1.538, 0.888, 2.203], [0.0, 3.552, 2.203], [1.538, 6.215, 2.203], [0.0, 1.776, 2.826], [1.538, 4.44, 2.826], [-4.614, 4.44, 2.826], [4.614, 4.44, 2.826], [-3.076, 1.776, 2.826], [-1.538, 4.44, 2.826], [0.0, 7.103, 2.826], [0.001, 1.78, 4.722], [1.535, 4.439, 4.722], [-4.612, 4.442, 4.722], [4.614, 4.441, 4.724], [-3.075, 1.775, 4.722], [-1.535, 4.439, 4.722], [-0.002, 7.105, 4.722], [-6.152, 3.556, 5.352], [3.073, 3.555, 5.355], [-3.072, 3.551, 5.352], [-1.539, 6.213, 5.355], [-1.534, 0.891, 5.356], [0.0, 3.553, 5.364], [1.534, 6.215, 5.352], [1.532, 6.212, 7.239], [-3.069, 3.551, 7.24], [-6.154, 3.559, 7.24], [-1.527, 0.892, 7.247], [3.069, 3.56, 7.247], [-1.54, 6.206, 7.246], [0.0, 3.551, 7.263], [-4.614, 2.666, 7.841], [3.079, 5.348, 7.856], [-1.524, 7.978, 7.86], [-3.092, 5.323, 7.861], [-0.003, 5.324, 7.884], [-1.535, 2.664, 7.886], [1.538, 2.669, 7.886], [-4.614, 2.66, 9.699], [-1.492, 7.925, 9.755], [3.111, 5.402, 9.75], [-3.158, 5.321, 9.756], [-1.547, 2.626, 9.798], [-0.026, 5.354, 9.794], [1.576, 2.673, 9.797], [-1.458, 0.857, 10.389], [-1.602, 6.159, 10.395], [3.063, 3.64, 10.388], [-3.094, 3.529, 10.427], [1.526, 6.238, 10.42], [-6.124, 3.55, 10.425], [0.0, 3.553, 10.44], [0.058, 1.64, 11.87], [-1.683, 4.462, 11.857], [1.626, 4.546, 11.855], [4.616, 4.449, 11.941], [-4.627, 2.67, 12.111], [-0.763, 7.484, 13.528], [3.144, 6.286, 13.481], [-3.946, 4.932, 13.48], [0.007, 3.573, 13.915], [-4.587, 2.692, 15.06], [2.507, 4.113, 15.121], [-0.807, 1.171, 15.12], [-1.726, 5.437, 15.109], [-2.299, 3.121, 16.684], [1.542, 1.816, 16.61], [0.752, 5.794, 16.602], [4.615, 4.462, 16.839], [-4.664, 2.676, 18.224], [-0.702, 1.38, 18.235], [-1.475, 5.345, 18.236], [2.224, 4.021, 18.21], [3.074, 6.239, 19.714], [-0.769, 7.57, 19.85], [-0.0, 3.576, 19.8], [-3.852, 4.916, 19.706], [-4.504, 2.718, 21.311], [-0.851, 1.414, 21.332], [-1.599, 5.261, 21.325], [2.333, 4.025, 21.303], [-2.309, 3.135, 23.025], [1.536, 1.808, 22.78], [0.779, 5.8, 22.773], [4.615, 4.456, 22.813]]}}], "notes_on_the_results": {"notes": ["the search could add or remove atoms at the chemical potentials given, as if from a reservoir, and the interface energy includes what that gained; had the two crystals been their only source, with pure elements left over, the same cells would give 1.95 J/m², or less if those elements reacted in turn"]}, "run_times": ["structure search with the learned potential PET-MAD (173 atoms): 609 s on 16 vCPUs (Intel Xeon).", "r²SCAN relaxation in our DFT code (173 atoms): 311 s on 16 vCPUs (Intel Xeon).", "r²SCAN single point in our DFT code (173 atoms): 978 s on 16 vCPUs (Intel Xeon)."]}